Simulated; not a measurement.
{"formula": "PbGd2F8", "space_group": "C2/m", "property": "effective masses", "method": {"name": "r²SCAN without spin–orbit coupling or phonons, as the bare bands' conductivity masses, averaged over each edge's carriers at 300 K", "program": "The DFT code and BoltzTraP2 26.3.1"}, "notes": ["A carrier's mass is the harmonic mean over directions.", "The distance to the next band is the least at one k-point, among the states within 0.1 eV of the edge.", "Spin–orbit coupling on its heavy atoms can change the masses markedly.", "The moments are held in their order, which a real crystal may have lost at 300 K. Another order, even of nearly the same energy, can halve or double a heavy mass.", "Values are capped at 50 mₑ. A heavier mass is only rough, and the interpolation's noise can make it far too light.", "Coordinates of k are in the reciprocal axes of the conventional cell.", "The remaining notes are on the crystal's structure and ground state.", "Without spin–orbit coupling, the gap in r²SCAN of a halide of Tl or Pb is typically about 10% too narrow.", "With spin–orbit coupling a gap in r²SCAN is usually too narrow, so it needn't be nearer the real one than the gap without.", "r²SCAN can choose the wrong magnetic order, or give one to a crystal that really has none."], "caution": "Some of these results are doubtful; see the notes after them.", "structure": {"cell": {"a": 7.014, "b": 10.435, "c": 4.283, "beta": 102.13}, "sites": [["Pb", "2a", 0, 0, 0], ["Gd", "4h", 0, 0.3215, 0.5], ["F", "4g", 0, 0.246, 0], ["F", "4i", 0.3782, 0, 0.2049], ["F", "8j", 0.1893, 0.1357, 0.5733]], "relaxed_in": "r²SCAN", "starting_structure": "a calculated one, made by putting other elements into a structure from the Materials Project or the Crystallography Open Database and relaxing it with the learned potential PET-OMat"}, "values": {"electron_mass_mₑ": 21, "electron_masses_by_direction_mₑ": {"at 12° from c": 10, "along b": 30, "at 12° from the normal to the bc plane": "over 50"}, "electron_density_of_states_mass_mₑ": 9.7, "effective_density_of_conduction_states_at_300_K_per_cm3": 7.6e+20, "conduction_bottom_at": "zone-boundary point k = (0, 0, 0.5)", "distance_to_the_next_conduction_band_of_its_spin_eV": 0.01, "hole_mass_mₑ": 8.0, "hole_masses_by_direction_mₑ": {"at 3° from [10−1]": 4.3, "along b": 14, "at 25° from the normal to the ab plane": 14}, "hole_density_of_states_mass_mₑ": 18, "effective_density_of_valence_states_at_300_K_per_cm3": 1.9e+21, "valence_top_at": "near k = (0.14, 1, −0.15)", "distance_to_the_next_valence_band_of_its_spin_eV": 0.02}, "ground_state": {"method": "r²SCAN", "program": "dft", "energy_above_hull_meV_per_atom": 27, "magnetic_order": "antiferromagnetic", "kind_of_order_is_decided_in_this_method": false}, "notes_on_the_results": {"notes": ["Electrons, whose edge lies at the zone-boundary point k = (0, 0, 0.5): 10.3 mₑ at 12° from c, 30.0 along b and 93 at 12° from the normal to the bc plane, with a harmonic mean of 21.3. Their density-of-states mass, with all bands and valleys, is 9.75 mₑ. At the edge's own wavevector, the next band of its spin lies 0.09 eV higher. Among the states within 0.1 eV of the edge, that vertical distance falls to about 0.01 eV.", "HSE06 puts the valence top at zone-boundary point k = (0, 1, 0), so the holes' masses may differ from these.", "The conduction bottom is probably gadolinium's empty 4f level, as it chiefly was in 161 of the 162 similar crystals with such heavy electrons whose edges we analysed. The electrons' masses then depend strongly on where that level falls, and in one repeat a second code's was nearly three times as heavy.", "The remaining notes are on the crystal's structure and ground state.", "The magnetic order is undecided, since the lowest states are too close to rank with confidence.", "The gap depends on the order: in r²SCAN and on the same k-points, another state, with a net moment of 14.0 μB per formula unit, has a gap that is 0.11 eV narrower."], "on_the_method": {"known_error": "We have no test on magnets or on bands as narrow as its electrons' and holes', whose masses depend strongly on the functional, and whose real carriers often hop as small polarons."}}, "run_times": {"this_property": ["r²SCAN single point with band energies, 6 runs (11 atoms, 288 k-points, spin-polarised): from 20 s (bands at 1 k-point) to 80 s (bands at 320 k-points) on 16 vCPUs (Intel Xeon), summing to 4.9 min.", "BoltzTraP2, band interpolation and Boltzmann transport (11 atoms, 24 bands, 514 irreducible k-points): 15 s on 4 vCPUs (Intel Xeon).", "Together these used 79 vCPU-minutes."]}}